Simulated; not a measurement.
{"formula": "SrCuScS3", "space_group": "Cmcm", "property": "doping limits", "method": {"name": "r²SCAN supercells of the charged native defects, at one k-point, corrected for their size, and set against HSE06's band edges", "program": "VASP 6.6.1, with our DFT code for the band edges and the permittivity, and pydefect 0.10.1 for the correction", "known_error": "Where two crystals' limits differed by 0.75 eV or more, the one with the lower value had reached the higher measured carrier density in 26 of 26 p-type pairs, mostly against three oxides, and 36 of 47 n-type ones, and in wide gaps the limits can be too hopeful by 0.7 eV or more."}, "notes": ["The limits are from vacancies of Sr, Cu, Sc and S; interstitial Sr, Cu, Sc and S; the antisites S on Sr, S on Cu, S on Sc, Sr on S, Sr on Cu, Cu on S, Sc on S, Sc on Sr, Sc on Cu, Sr on Sc, Cu on Sr and Cu on Sc. Net charges are in brackets, with any spin. With its electrons paired, each is taken at its usual charges, or, if it has none, at growing charges of both signs, up to one that is too great for it, and beyond 4 only as far as its ions' full charges lead. Unpaired electrons are tried where one of those states has a level for them. A listed state needn't be the defect's stable one anywhere in the gap, and at a high charge may include carriers that the host traps beside it. The supercell has 60 atoms, and its images lie 9.7 Å apart. There, at one mean-value k-point, away from Γ, VASP relaxed 102 defect structures with PBEsol, and then, with r²SCAN, each defect's best at each charge that it held. A relaxation stops, often at its first step in the second functional, once it is predicted to gain under 4 meV more in the first or 8 meV in the second, and that gain is counted. One that runs out of steps may have up to 50 meV left. The size correction (after Kumagai and Oba) uses a static permittivity of 13 to 21 by axis.", "A limit is the Fermi level at which the first of these native defects costs nothing, and says nothing of whether a dopant dissolves or is shallow.", "The remaining notes are on the crystal's structure and ground state.", "r²SCAN puts Cu's and Ag's filled d levels too high, so such a compound's gap is typically 0.6 to 1.1 eV too narrow, and can close."], "values": {"host_band_gap_eV": 1.89, "p_type_limit_above_valence_band_eV": -0.39, "n_type_limit_below_conduction_band_eV": 0.42, "growth_for_these_limits": "the best for each doping"}, "structure": {"cell": {"a": 3.827, "b": 12.906, "c": 9.744}, "sites": [["Sr", "4c", 0, 0.2522, 0.25], ["Cu", "4c", 0, 0.5292, 0.25], ["Sc", "4a", 0, 0, 0], ["S", "4c", 0, 0.9275, 0.25], ["S", "8f", 0, 0.3679, 0.5587]], "relaxed_in": "r²SCAN", "starting_structure": "a calculated one, made by putting other elements into a structure from the Materials Project or the Crystallography Open Database and relaxing it with the learned potential PET-OMat"}, "ground_state": {"method": "r²SCAN", "program": "our DFT code", "energy_above_hull_meV_per_atom": 0, "magnetic_order": "none"}, "notes_on_the_results": {"notes": ["Aligned by the mean electrostatic potential, HSE06's valence-band top lies 0.56 eV below r²SCAN's, and its conduction-band bottom 0.16 eV above r²SCAN's, whose gap is 1.17 eV with the supercell's settings. The chemical potentials are bounded by the crystal's competing phases, calculated in our DFT code with r²SCAN at 0 K. Any lower form of its own formula is ignored.", "p-type limit: −0.39 eV, counted from the valence-band top into the gap, and so inside the band. Only with the Fermi level there would interstitial Cu (+) cost nothing. This is in the growth that favours p-type doping most, with chemical potentials, counted from the elements at 0 K, of −4.92 eV for Sr, −0.62 eV for Cu, −5.62 eV for Sc and −0.01 eV for S, in equilibrium with solid SrS from the Materials Project, solid Cu₂ScS₄ from our own calculations and solid SrSc₂S₄ from the Materials Project. The limit depends on how stable solid Cu₂ScS₄ really is, for which only a predicted structure was used.", "In that growth, with the Fermi level at the valence-band top, the formation energies, in the order in which the donors would pin it, are 0.39 eV for interstitial Cu (+), 1.34 eV for Sc on Cu (2+), 1.60 eV for the S vacancy (2+), 2.83 eV for S on Cu (3+), 1.00 eV for Sc on Sr (+), 3.15 eV for interstitial Sc (3+), 5.12 eV for Sr on S (4+), 6.67 eV for Sc on S (5+), 6.45 eV for Sc on S (4+, spin 1/2), 5.44 eV for Sr on S (3+, spin 1/2), 1.90 eV for S on Sc (+), 2.03 eV for S on Cu (+), 4.19 eV for interstitial Sr (2+), 6.48 eV for Sc on S (3+), 4.33 eV for interstitial Sc (2+, spin 1/2), 5.96 eV for Sr on S (2+), 7.30 eV for Sc on S (2+, spin 1/2), 3.68 eV for Cu on S (+), 3.98 eV for Sr on Cu (+) and 8.86 eV for Sc on S (+, spin 1). Where a defect costs more at a greater charge, by these energies it never takes that charge with the Fermi level in the gap. Interstitial Cu (+) has 4 S at 2.24 to 2.46 Å and 1 Sc at 2.73 Å.", "n-type limit: 0.42 eV, counted from the conduction-band bottom into the gap. With the Fermi level there, the Cu vacancy (−) costs nothing. This is in the growth that favours n-type doping most, with chemical potentials, counted from the elements at 0 K, of −3.69 eV for Sr, 0.00 eV for Cu, −3.76 eV for Sc and −1.24 eV for S, in equilibrium with elemental Cu, solid SrS from the Materials Project and solid SrSc₂S₄ from the Materials Project.", "In that growth, with the Fermi level at the conduction-band bottom, the formation energies, in the order in which the acceptors would pin it, are −0.42 eV for the Cu vacancy (−), −0.62 eV for the Sr vacancy (2−), 0.00 eV for the Sc vacancy (3−), 0.18 eV for Cu on Sr (−), 0.45 eV for Cu on Sc (2−), 0.36 eV for Sr on Sc (−), 0.93 eV for the Sc vacancy (2−, spin 1/2), 2.37 eV for S on Sc (3−), 3.75 eV for S on Sr (4−), 3.09 eV for S on Sr (3−, spin 1/2), 2.45 eV for S on Sr (2−), 1.40 eV for Cu on Sc (−, spin 1/2), 3.19 eV for S on Sc (2−, spin 1/2), 3.58 eV for interstitial S (2−), 3.31 eV for S on Sr (−, spin 1/2) and 4.34 eV for S on Sc (−). Where a defect costs more at a greater charge, by these energies it never takes that charge with the Fermi level in the gap. Around the Cu vacancy (−), its 4 nearest S (at first 2.29 to 2.32 Å away) move about 0.05 Å outwards.", "S on Sr (2+), S on Sr (+), S on Cu (2+), S on Sc (3+), S on Sc (2+), Cu on S (3+) and Cu on S (2+) are left out, since each doesn't hold that charge here, and takes electrons from the valence band or from distant atoms. The S vacancy (2−), the S vacancy (−), interstitial S (−), S on Sc (5−), S on Sc (4−), Sr on S (2−), Sr on S (−), Cu on S (−) and Sc on S (−) are left out, since each doesn't hold that charge here, and gives electrons to the conduction band or to distant atoms. Whether a defect holds a charge was tested only in PBEsol or r²SCAN, so a state that is left out might be held with the Fermi level between r²SCAN's band edge and HSE06's. The p-type limit lies beyond r²SCAN's own band edge, so such a state could pin the Fermi level sooner."]}, "run_times": {"this_property": ["Our DFT code, r²SCAN single point (12 atoms, 48 k-points): 9 s on 4 vCPUs (Intel Xeon).", "Our DFT code, HSE06 single point with band energies (12 atoms, 96 k-points, bands at 1 k-point): 73 s on 16 vCPUs (AMD EPYC).", "Our DFT code, r²SCAN single point with band energies (12 atoms, 96 k-points, bands at 4 k-points): 16 s on 4 vCPUs (Intel Xeon).", "Our DFT code, r²SCAN DFPT Γ-point phonons, permittivity and Born charges with their ground state (12 atoms, 96 k-points, further k-points of its own for the field's response): 53 s on 16 vCPUs (AMD EPYC).", "pydefect, finite-size charge corrections, 139 runs: 2 to 5 s each on 4 vCPUs, summing to 6.0 min.", "Its runs, timed or not, include those on the perfect crystal, and any on an element, but not those behind its hull of competing phases."]}}